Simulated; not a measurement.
{"formula": "ZrS2", "space_group": "R-3m", "property": "point defect", "of": {"defect": "interstitial Li"}, "method": {"name": "HSE06 supercell at one k-point, with the atoms held where r²SCAN+rVV10 left them after a search in PBEsol, and corrected for its size", "program": "VASP 6.6.1, with our DFT code for the band gap and the permittivities, and pydefect 0.10.1 for the correction"}, "notes": ["Charges from +1 to −1 were calculated, in a supercell of 48 atoms whose images lie 9.7 Å apart. There, at one mean-value k-point, away from Γ, VASP relaxed eight defect structures with PBEsol, and then, with r²SCAN+rVV10, the best at each charge that the defect held. A relaxation stops, often at its first step in the second functional, once it is predicted to gain under 4 meV more in the first or 8 meV in the second, and that gain is counted. One that runs out of steps may have up to 50 meV left. The size correction (after Kumagai and Oba) uses a static permittivity of 6 to 43 by axis.", "Only its likeliest places were calculated, so a lower one may have been missed. Only the nearest neighbours are listed, so longer bonds may be left out.", "A shallow level's depth isn't the hybrid's own, since the model takes its mass and permittivity from the study in r²SCAN.", "The remaining notes are on the crystal's structure and ground state.", "The gap in r²SCAN+rVV10 is typically 20 to 30% too narrow, by our tests."], "caution": "Some of these results are doubtful; see the notes after them.", "structure": {"cell": {"a": 3.676, "c": 35.553}, "sites": [["Zr", "6c", 0, 0, 0.0824], ["S", "6c", 0, 0, 0.2104], ["S", "6c", 0, 0, 0.3752]], "relaxed_in": "r²SCAN+rVV10", "starting_structure": "a calculated one from the Alexandria database"}, "values": {"host_band_gap_eV": 1.63, "stable_charges": [1, 0], "transition_levels": [{"charges": "+1/0", "above_valence_band_eV": 1.62, "below_conduction_band_eV": 0.02, "kind": "shallow donor"}]}, "ground_state": {"method": "r²SCAN+rVV10", "program": "our DFT code", "energy_above_hull_meV_per_atom": 0, "magnetic_order": "none"}, "notes_on_the_results": {"notes": ["VASP then ran HSE06 on two of the defect's structures and on the perfect cell, with the atoms held. Those are the states that were stable in r²SCAN or might become so, and the hybrid hasn't tested any other charge. The valence-band top is the perfect cell's highest level, moved by r²SCAN's step from its k-point to the true top, and the gap of 1.6 eV is HSE06's by our DFT code.", "As the Fermi level rises through the gap, the defect's charge goes from +1 to 0. (+1/0) is shallow: no deeper state of its electron was found, and a hydrogen-like model with a calculated band mass of 0.6 free-electron masses binds it by roughly 0.017 eV. No negative state was found to be stable in the gap.", "Counting from the valence-band top, the study from r²SCAN+rVV10's energies, in the same gap, has (+1/0) shallow, about 0.017 eV from the conduction-band bottom by a hydrogen-like model.", "At a charge of +1, it has 6 S at 2.59 to 2.63 Å.", "In HSE06 some of the charge is in a band at a charge of 0, so that state is left out.", "These further numbers aren't settled. A state at a charge of 0 isn't counted, since some of the charge is in a band. If it is counted, then by HSE06's own states, at +1 and 0, (+1/0) lies 0.19 eV inside the conduction band. The energy of so spread an electron depends on the cell. At its one k-point, the perfect crystal's lowest empty level lies 0.23 eV above the conduction-band bottom, and the electron gains up to 0.12 eV by exchange with itself."], "on_the_method": {"known_error": "This sort of defect wasn't checked systematically, but donors' levels deeper than 0.1 eV were 0.3 eV from measured ones on average, and anion vacancies' 0.5 eV."}}, "run_times": {"this_property": ["Our DFT code, r²SCAN single point, 2 runs (6 atoms): 6 s (100 k-points) and 7 s (338 k-points) on 4 vCPUs (AMD EPYC).", "Our DFT code, r²SCAN single point with band energies, 3 runs (6 atoms, 100 k-points): from 5 s (bands at 8 k-points) to 9 s (bands at 61 k-points) on 4 vCPUs (AMD EPYC), summing to 20 s.", "Our DFT code, HSE06 single point with band energies, 2 runs (6 atoms, 121 k-points): 61 s (bands at 1 k-point) and 64 s (bands at 2 k-points) on 16 vCPUs (Intel Xeon).", "Our DFT code, r²SCAN single point with band energies (6 atoms, 128 k-points, bands at 4 k-points): 9 s on 4 vCPUs (Intel Xeon).", "Our DFT code, r²SCAN DFPT Γ-point phonons, permittivity and Born charges with their ground state (6 atoms, 121 k-points, 392-point k-mesh for the density and further k-points of its own for the field's response): 33 s on 16 vCPUs (Intel Xeon).", "pydefect, finite-size charge corrections, 9 runs: 2 to 3 s each on 4 vCPUs (Intel Xeon), summing to 21 s.", "Its runs, timed or not, include those on the perfect crystal, and the semilocal search for the defect's structures."]}}